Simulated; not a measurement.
{"formula": "MgCdGe2P4", "space_group": "I-4", "property": "orbital make-up of the electronic states", "method": {"name": "r²SCAN, with Löwdin's projections of the states", "program": "our DFT code", "known_error": "In our tests on 61 crystals, our DFT code and VASP agreed within 0.05 eV on a centre and 1 point on a share nine times in ten, but another choice of orbitals often changes a share by 10 to 60% of itself, and typically moves a centre by 0.1 eV, or by 0.3 for an early metal's d and 0.7 for a metal's p."}, "notes": ["Our DFT code projects the states on free atoms' orbitals, made orthogonal by Löwdin's method, and our own script averages over energy, so counts and shares are approximate.", "A shell's centre is the mean energy of the middle 80% of its filled states, over all its element's atoms, and its marks are the means around their 10% and 90% points. Its count includes its share of the bonds, so a formally empty shell has one too.", "In our tests against measurement (in arXiv:1505.05245 and arXiv:2007.11150), r²SCAN put the d states of Zn and Cd 1.6 to 3.2 eV too high.", "Energies are from the valence-band top, and states are counted down to −17 eV. A shell may have gaps between its marks, so its centre is a mean and needn't be a level. Weight in a distant band can pull a mark far out, and the centre too.", "The shares of the highest filled and the lowest empty state are means over any states that are degenerate with them. Those within 0.3 eV can differ, since a flatter band nearby can outweigh that state.", "The rest of the states lies in shells that aren't named, such as most elements' outer s, or in no orbital, as between the atoms. Most metals' empty p shells aren't projected on, so their neighbours' counts and shares take in part of that weight.", "The remaining notes are on the crystal's structure and ground state.", "The gap in r²SCAN is typically 20 to 30% too narrow, by our tests."], "values": {"filled_shells": {"Cd 4d": {"electrons_per_atom": 10.0, "centre_eV": -8.21, "lower_mark_eV": -8.7, "upper_mark_eV": -7.7}, "Ge 4s": {"electrons_per_atom": 1.3, "centre_eV": -9.76, "lower_mark_eV": -12.7, "upper_mark_eV": -5.6}, "Ge 4p": {"electrons_per_atom": 2.4, "centre_eV": null, "lower_mark_eV": null, "upper_mark_eV": -1.9}, "P 3p": {"electrons_per_atom": 4.1, "centre_eV": -2.52, "lower_mark_eV": -6.2, "upper_mark_eV": -0.6}}, "shares_within_0.3_eV_of_the_valence_band_top_percent": {"P 3p": 90, "Ge 4p": 3, "Cd 4d": 2, "the rest": 5}, "shares_within_0.3_eV_of_the_conduction_band_bottom_percent": {"P 3p": 38, "Ge 4s": 19, "Ge 4p": 16, "the rest": 27}, "shares_of_the_highest_filled_state_percent": {"P 3p": 91, "Ge 4p": 3, "Cd 4d": 2, "the rest": 5}, "shares_of_the_lowest_empty_state_percent": {"P 3p": 39, "Ge 4p": 21, "Ge 4s": 16, "the rest": 24}}, "structure": {"cell": {"a": 5.759, "c": 10.725}, "sites": [["Mg", "2a", 0, 0, 0], ["Cd", "2c", 0, 0.5, 0.25], ["Ge", "2b", 0, 0, 0.5], ["Ge", "2d", 0, 0.5, 0.75], ["P", "8g", 0.218, 0.253, 0.6233]], "relaxed_in": "r²SCAN", "starting_structure": "a calculated one from the Open Quantum Materials Database"}, "ground_state": {"method": "r²SCAN", "program": "our DFT code", "energy_above_hull_meV_per_atom": 0, "magnetic_order": "none"}, "notes_on_the_results": {"notes": ["Part of Ge 4p lies far down, among the s bands, which pull its lower mark down to −10.7 eV, and can pull its centre too, which comes out at −5.10 eV, so neither is given as a value."]}, "run_times": {"this_property": ["Our DFT code, r²SCAN single point with density of states (8 atoms, 5×5×5 k-mesh, 11×11×11 k-mesh for the density of states): 9 s on 16 vCPUs (AMD EPYC)."]}}